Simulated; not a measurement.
{"formula": "C8H2Br4S2", "space_group": "C2/c", "property": "orbital make-up of the electronic states", "method": {"name": "r²SCAN+rVV10, with Löwdin's projections of the states", "program": "our DFT code", "known_error": "In our tests on 61 crystals, our DFT code and VASP agreed within 0.05 eV on a centre and 1 point on a share nine times in ten, but another choice of orbitals often changes a share by 10 to 60% of itself, and typically moves a centre by 0.1 eV, or by 0.3 for an early metal's d and 0.7 for a metal's p."}, "notes": ["Our DFT code projects the states on free atoms' orbitals, made orthogonal by Löwdin's method, and our own script averages over energy, so counts and shares are approximate.", "A shell's centre is the mean energy of the middle 80% of its filled states, over all its element's atoms, and its marks are the means around their 10% and 90% points. Its count includes its share of the bonds, so a formally empty shell has one too.", "Energies are from the valence-band top, and states are counted down to −12 eV, or −17 for C 2p, S 3p and Br 4p. A shell may have gaps between its marks, so its centre is a mean and needn't be a level. Weight in a distant band can pull a mark far out, and the centre too.", "The shares of the highest filled and the lowest empty state are means over any states that are degenerate with them. Those within 0.3 eV can differ, since a flatter band nearby can outweigh that state.", "The rest of the states lies in shells that aren't named, such as most elements' outer s, or in no orbital, as between the atoms.", "These states are calculated without spin–orbit coupling, which would split Br 4p.", "The remaining notes are on the crystal's structure and ground state.", "In a crystal of molecules, the gap in r²SCAN+rVV10 was typically 35 to 45% narrower than by G₀W₀ in our tests."], "structure": {"cell": {"a": 16.839, "b": 3.904, "c": 18.753, "beta": 116.13}, "sites": [["C", "8f", 0.0298, 0.0882, 0.2918], ["C", "8f", 0.096, 0.1581, 0.4384], ["C", "8f", 0.1171, 0.0127, 0.8312], ["C", "8f", 0.1555, 0.0242, 0.4146], ["H", "8f", 0.2229, 0.0443, 0.9538], ["S", "8f", 0.0048, 0.2406, 0.1393], ["Br", "8f", 0.1156, 0.2465, 0.5426], ["Br", "8f", 0.1836, 0.2001, 0.7818]], "relaxed_in": "r²SCAN+rVV10", "starting_structure": "a measured one from the Crystallography Open Database"}, "values": {"filled_shells": {"C 2p": {"electrons_per_atom": 3.0, "centre_eV": null, "lower_mark_eV": null, "upper_mark_eV": -1.2}, "H 1s": {"electrons_per_atom": 0.7, "centre_eV": -6.94, "lower_mark_eV": -9.7, "upper_mark_eV": -4.7}, "S 3p": {"electrons_per_atom": 3.8, "centre_eV": -4.17, "lower_mark_eV": null, "upper_mark_eV": -1.2}, "Br 4p": {"electrons_per_atom": 5.0, "centre_eV": -3.19, "lower_mark_eV": -6.5, "upper_mark_eV": -1.5}}, "shares_within_0.3_eV_of_the_valence_band_top_percent": {"C 2p": 71, "Br 4p": 25, "S 3p": 2, "the rest": 2}, "shares_within_0.3_eV_of_the_conduction_band_bottom_percent": {"C 2p": 66, "S 3p": 19, "Br 4p": 7, "the rest": 8}, "shares_of_the_highest_filled_state_percent": {"C 2p": 72, "Br 4p": 26, "S 3p": 1, "the rest": 2}, "shares_of_the_lowest_empty_state_percent": {"C 2p": 67, "S 3p": 17, "Br 4p": 6, "the rest": 9}}, "ground_state": {"method": "r²SCAN+rVV10", "program": "our DFT code", "energy_above_hull_meV_per_atom": 274, "magnetic_order": "none"}, "notes_on_the_results": {"notes": ["Part of C 2p lies far down, among the s bands, which pull its lower mark down to −13.3 eV, and can pull its centre too, which comes out at −6.20 eV, so neither is given as a value.", "Part of S 3p lies far down, among the s bands, which pull its lower mark down to −8.8 eV, so that isn't given as a value."]}, "run_times": {"this_property": ["Our DFT code, r²SCAN+rVV10 single point with density of states (32 atoms, 7×7×7 k-mesh, 15×15×15 k-mesh for the density of states): 6.5 min on 16 vCPUs (AMD EPYC)."]}}